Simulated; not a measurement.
{"material": "amorphous SiO₂/largely crystalline HfO₂ with an oxide layer of 50% P and 50% U", "family": "dipole layers between amorphous silica and largely crystalline hafnia", "design": {"dopant": "U", "codopant": "P", "share": 50}, "added_cations_1e14_per_cm2": {"P": 3.63, "U": 3.63}, "method": "Learned potentials made this structure. NEP89 quenched the two films, and PET-MAD relaxed them, and then, with every mass set to 25 u, melted the middle of the stack at 5000 K, held it at 3200 K for 4.5 ps, cooled it to 1400 K in 9 ps and then to 100 K, and relaxed it. r²SCAN at 500 eV (PAW, Γ point, dipole correction) then relaxed it for up to 12 steps, towards 0.12 eV/Å. Atoms tagged 0 stayed where the potentials put them, and those tagged 2 moved as one body. The undoped stacks' and crystalline oxides' values were calculated beforehand in the DFT code, with the same PAW files. A threshold shift is the vacuum step of a blank, which is the same stack with a layer of HfO₂, less this stack's. In trials with P alone, no chain of bonds joined the silica to the hafnia in 3 of 16 cells. The shift of such a cell is that of two separate faces with the oxide between them, and not of a bonded gate stack.", "check_against_measurements": "This method missed its check: for six elements, differences between mean shifts were 0.32 V off, where 0.25 was allowed and predicting no change gives 0.44. That supports a large change's direction, and not its size. The other quantities are unchecked. No measured shift was compared for P. No measured shift was compared for U.", "limits": "There is no silicon channel, gate metal or fixed charge, and the layer was put at the interface by hand. The potentials have no explicit long-range electrostatics. PET-MAD's energies favour large dipoles more than r²SCAN's do, so it probably exaggerates differences between layers. The slab's free faces can set its gap. The melt's height is fixed by an assumed volume for each oxide, which the added thickness mostly repeats.", "note": "This is one small glass. Its step scatters from glass to glass by 0.6 to 1.2 V, depending on the layer, so only the mean of many is a prediction. A state's shares are as the DFT code divides it among the atoms, and another division would give other shares.", "zero_of_the_shifts": "The blank only adds HfO₂ to HfO₂, which should shift nothing, yet its vacuum step lies 0.26 ± 0.05 V from that of the stack with no layer, for an unknown cause. So the zero of these shifts is unsure by about that much, and those from the blank were mostly more negative than the measured ones.", "threshold_shift_of_all_cells_V": {"mean": -0.467, "standard_error": 0.073, "cells": 119, "mean_from_the_stack_with_no_layer": -0.19}, "r2SCAN": {"vacuum_step_hafnia_less_silica_eV": -0.384, "slab_gap_eV": 1.428, "highest_filled_state_shares": {"O": 0.96, "Si": 0.0, "Hf": 0.04, "U": 0.0, "P": 0.0}, "lowest_empty_state_shares": {"O": 0.1, "Si": 0.0, "Hf": 0.0, "U": 0.89, "P": 0.0}, "threshold_shift_V": -0.906, "largest_force_left_eV_per_angstrom": 0.087, "dopants": {"P": {"effective_coordination_number": 3.93, "oxygen_bond_angstrom": 1.535, "share_of_its_oxygens_on_Si": 0.2, "share_of_its_oxygens_on_Hf": 0.47}, "U": {"effective_coordination_number": 3.41, "oxygen_bond_angstrom": 1.923, "share_of_its_oxygens_on_Si": 0.07, "share_of_its_oxygens_on_Hf": 0.53}}, "Si_O_Si_bridges": 46, "oxygens_on_one_Si": 4, "O_O_bonds": 0}, "structure_from_the_learned_potentials": {"cell_angstrom": [10.5, 10.5, 31.0], "elements": "O Si O Si O O O Si Si Si Si O O O O O O O Si O O O O O O O O Si Si O O O Si Si Si Si O O O O O Si O Si Si O O Si O O O Si Si Si O O Si O O O O O O O O O O Si Si O O Si O O O Hf Hf O O O O Hf Hf O O Hf O O O Hf Hf O Hf O O O O O O Hf Hf Hf O Hf Hf O O O O O O O O O Hf Hf Hf O O O O Hf Hf O O O Hf O O Hf O Hf Hf O Hf O O O O Hf O O O O O O U O O O O O O U O O U U P O O O O O P O O O O P O O O P", "tags": "000111001000100001110011001000101100001100001110000111111100111110111110122111221122221221111121112222111211111111122221222222111121212122122222111111111111111111111111111111", "positions_angstrom": [[5.39, 8.342, 5.987], [2.246, 3.444, 6.071], [2.34, 6.485, 8.055], [2.184, 9.16, 11.611], [9.071, 5.299, 10.812], [6.616, 9.422, 13.194], [1.194, 2.421, 5.353], [0.856, 8.887, 6.569], [7.697, 4.674, 10.236], [4.861, 2.137, 6.685], [2.404, 6.354, 6.426], [0.125, 1.775, 7.678], [9.336, 10.263, 10.672], [1.341, 10.381, 6.132], [5.27, 7.155, 8.302], [6.27, 3.005, 6.697], [5.158, 4.375, 8.546], [3.116, 3.937, 9.856], [1.894, 1.61, 11.426], [5.682, 6.963, 12.999], [3.773, 2.955, 5.778], [7.704, 4.504, 8.581], [8.974, 0.045, 13.238], [3.939, 5.527, 11.708], [3.962, 6.274, 6.057], [1.108, 8.76, 8.167], [2.322, 8.169, 10.334], [6.443, 4.4, 7.55], [5.823, 9.786, 6.6], [7.312, 9.922, 6.012], [7.018, 0.71, 9.974], [1.628, 7.661, 5.831], [5.292, 6.488, 11.499], [6.647, 1.944, 10.935], [0.986, 2.712, 8.658], [5.941, 8.342, 9.158], [6.418, 5.698, 6.558], [5.719, 9.681, 8.229], [2.708, 0.193, 11.419], [0.643, 9.218, 12.151], [4.353, 1.982, 8.236], [0.433, 1.247, 6.175], [5.031, 0.62, 6.127], [8.786, 10.09, 6.564], [10.091, 10.451, 12.076], [5.214, 7.867, 10.591], [3.106, 8.516, 12.782], [1.553, 7.498, 9.068], [9.752, 8.802, 6.301], [9.444, 0.815, 5.713], [1.853, 4.984, 5.736], [2.784, 4.419, 11.362], [0.088, 5.208, 10.276], [6.019, 8.161, 14.044], [0.484, 1.318, 12.218], [2.616, 2.928, 12.084], [7.376, 0.305, 13.402], [5.182, 2.539, 10.597], [0.121, 3.906, 9.305], [8.699, 10.322, 8.18], [7.481, 8.578, 9.647], [6.46, 5.55, 10.828], [7.85, 10.029, 19.389], [0.288, 6.643, 9.561], [1.556, 1.802, 9.855], [2.088, 3.343, 7.67], [1.296, 5.084, 11.373], [8.128, 10.084, 9.634], [4.42, 3.179, 9.316], [7.684, 3.158, 10.796], [6.737, 1.416, 12.442], [5.295, 6.881, 6.701], [4.12, 5.984, 19.666], [7.737, 0.455, 25.643], [7.409, 9.205, 23.829], [5.095, 5.84, 21.487], [7.035, 1.215, 18.776], [0.874, 7.114, 21.9], [10.178, 0.46, 25.592], [4.881, 9.212, 23.633], [6.139, 2.132, 20.376], [2.221, 5.68, 20.748], [1.047, 3.955, 24.118], [2.486, 3.954, 25.645], [4.928, 7.46, 25.591], [8.883, 5.705, 25.218], [6.57, 5.714, 20.038], [7.737, 3.955, 25.647], [2.16, 2.205, 23.83], [7.401, 3.873, 20.371], [10.446, 3.442, 19.377], [3.485, 4.363, 21.595], [3.473, 0.413, 18.394], [2.666, 1.551, 16.932], [2.487, 0.454, 25.644], [6.856, 3.308, 15.758], [1.806, 4.421, 19.232], [3.978, 0.633, 21.734], [7.409, 2.207, 23.831], [3.632, 5.705, 25.219], [3.633, 9.204, 25.218], [6.297, 3.957, 24.119], [8.473, 4.207, 21.962], [9.628, 5.704, 21.571], [1.56, 8.65, 20.727], [2.159, 9.205, 23.83], [1.568, 7.193, 19.387], [7.113, 0.968, 14.874], [1.638, 2.966, 14.863], [0.68, 4.466, 21.435], [3.468, 2.279, 19.323], [5.928, 4.017, 21.944], [2.25, 5.497, 16.908], [0.629, 2.968, 17.518], [4.407, 2.473, 21.335], [1.046, 0.455, 24.119], [8.883, 2.206, 25.22], [10.178, 3.961, 25.588], [10.132, 2.212, 23.634], [6.163, 7.579, 22.075], [7.738, 7.455, 25.644], [1.047, 7.456, 24.116], [8.882, 9.205, 25.219], [2.487, 7.454, 25.642], [10.131, 9.214, 23.633], [10.131, 5.714, 23.633], [4.562, 9.217, 21.475], [3.399, 7.504, 21.613], [0.534, 1.797, 20.381], [5.59, 7.001, 18.62], [2.159, 5.704, 23.83], [2.661, 3.509, 17.684], [6.297, 7.455, 24.118], [5.676, 8.557, 19.875], [6.296, 0.455, 24.118], [8.056, 1.476, 17.046], [7.41, 5.704, 23.832], [10.178, 7.46, 25.589], [9.047, 5.586, 15.34], [3.632, 2.204, 25.22], [4.882, 2.211, 23.636], [4.927, 3.959, 25.591], [4.928, 0.457, 25.59], [4.881, 5.714, 23.635], [6.5, 3.362, 18.238], [7.582, 7.636, 17.953], [8.486, 6.756, 16.56], [4.172, 7.488, 17.373], [6.436, 10.393, 21.826], [0.03, 0.111, 16.18], [9.171, 2.453, 15.029], [3.143, 9.597, 19.961], [8.876, 7.615, 21.004], [2.098, 7.411, 17.186], [9.144, 0.444, 21.545], [2.246, 9.323, 17.49], [0.882, 1.53, 15.573], [7.768, 9.147, 21.191], [7.883, 2.062, 15.678], [5.345, 0.454, 18.021], [9.234, 5.05, 19.606], [1.118, 0.019, 21.95], [2.343, 7.839, 15.017], [6.404, 5.493, 16.998], [0.034, 0.482, 20.934], [7.044, 7.73, 15.179], [2.538, 10.326, 14.496], [4.547, 3.806, 16.727], [4.617, 8.803, 14.682], [3.102, 8.945, 14.308], [10.426, 7.379, 16.951], [8.62, 2.482, 19.473], [0.138, 9.84, 19.874], [6.025, 4.006, 16.958]]}, "structure_after_r2SCAN": {"cell_angstrom": [10.5, 10.5, 31.0], "elements": "O Si O Si O O O Si Si Si Si O O O O O O O Si O O O O O O O O Si Si O O O Si Si Si Si O O O O O Si O Si Si O O Si O O O Si Si Si O O Si O O O O O O O O O O Si Si O O Si O O O Hf Hf O O O O Hf Hf O O Hf O O O Hf Hf O Hf O O O O O O Hf Hf Hf O Hf Hf O O O O O O O O O Hf Hf Hf O O O O Hf Hf O O O Hf O O Hf O Hf Hf O Hf O O O O Hf O O O O O O U O O O O O O U O O U U P O O O O O P O O O O P O O O P", "tags": "000111001000100001110011001000101100001100001110000111111100111110111110122111221122221221111121112222111211111111122221222222111121212122122222111111111111111111111111111111", "positions_angstrom": [[5.39, 8.342, 5.987], [2.246, 3.444, 6.071], [2.34, 6.485, 8.055], [2.19, 9.087, 11.676], [9.071, 5.277, 10.817], [6.621, 9.278, 13.233], [1.194, 2.421, 5.353], [0.856, 8.887, 6.569], [7.702, 4.64, 10.242], [4.861, 2.137, 6.685], [2.404, 6.354, 6.426], [0.125, 1.775, 7.678], [9.378, 10.193, 10.64], [1.341, 10.381, 6.132], [5.27, 7.155, 8.302], [6.27, 3.005, 6.697], [5.158, 4.375, 8.546], [3.125, 3.904, 9.861], [1.893, 1.56, 11.42], [5.704, 6.853, 12.998], [3.773, 2.955, 5.778], [7.704, 4.504, 8.581], [8.972, -0.068, 13.2], [3.941, 5.487, 11.7], [3.962, 6.274, 6.057], [1.108, 8.76, 8.167], [2.324, 8.149, 10.35], [6.443, 4.4, 7.55], [5.823, 9.786, 6.6], [7.312, 9.922, 6.012], [7.042, 0.677, 10.003], [1.628, 7.661, 5.831], [5.296, 6.445, 11.488], [6.659, 1.901, 10.976], [0.986, 2.712, 8.658], [5.941, 8.342, 9.158], [6.418, 5.698, 6.558], [5.719, 9.681, 8.229], [2.708, 0.132, 11.482], [0.644, 9.155, 12.185], [4.353, 1.982, 8.236], [0.433, 1.247, 6.175], [5.031, 0.62, 6.127], [8.786, 10.09, 6.564], [10.101, 10.387, 12.057], [5.224, 7.845, 10.598], [3.039, 8.356, 12.861], [1.553, 7.498, 9.068], [9.752, 8.802, 6.301], [9.444, 0.815, 5.713], [1.853, 4.984, 5.736], [2.782, 4.38, 11.365], [0.09, 5.201, 10.284], [6.034, 8.011, 14.082], [0.469, 1.264, 12.174], [2.603, 2.886, 12.085], [7.381, 0.167, 13.403], [5.202, 2.507, 10.606], [0.121, 3.906, 9.305], [8.699, 10.322, 8.18], [7.486, 8.555, 9.625], [6.455, 5.512, 10.803], [7.984, 9.369, 19.736], [0.291, 6.634, 9.561], [1.575, 1.78, 9.844], [2.088, 3.343, 7.67], [1.3, 5.057, 11.371], [8.145, 10.056, 9.633], [4.442, 3.166, 9.329], [7.687, 3.126, 10.819], [6.743, 1.316, 12.472], [5.295, 6.881, 6.701], [4.291, 5.313, 19.954], [7.885, -0.257, 25.953], [7.557, 8.493, 24.14], [5.255, 5.152, 21.786], [7.2, 0.553, 19.048], [1.036, 6.394, 22.157], [10.326, -0.252, 25.902], [5.029, 8.5, 23.943], [6.312, 1.46, 20.641], [2.382, 4.988, 20.999], [1.195, 3.243, 24.428], [2.634, 3.242, 25.955], [5.076, 6.748, 25.902], [9.031, 4.994, 25.528], [6.726, 5.06, 20.328], [7.885, 3.243, 25.957], [2.308, 1.493, 24.14], [7.566, 3.214, 20.661], [10.611, 2.76, 19.73], [3.638, 3.686, 21.87], [3.61, -0.212, 18.773], [2.804, 0.88, 17.289], [2.635, -0.258, 25.954], [7.058, 2.873, 16.067], [1.972, 3.751, 19.469], [4.166, -0.047, 21.972], [7.557, 1.495, 24.141], [3.78, 4.993, 25.529], [3.781, 8.492, 25.528], [6.445, 3.245, 24.43], [8.625, 3.513, 22.273], [9.78, 5.014, 21.886], [1.684, 7.932, 20.972], [2.307, 8.493, 24.14], [1.735, 6.52, 19.596], [7.177, 0.719, 14.915], [1.955, 2.505, 15.48], [0.83, 3.772, 21.681], [3.636, 1.646, 19.626], [6.085, 3.328, 22.234], [2.325, 4.924, 17.13], [0.746, 2.285, 17.844], [4.581, 1.806, 21.606], [1.194, -0.256, 24.429], [9.031, 1.494, 25.53], [10.326, 3.249, 25.899], [10.28, 1.5, 23.944], [6.323, 6.891, 22.38], [7.886, 6.743, 25.954], [1.195, 6.744, 24.426], [9.03, 8.493, 25.529], [2.635, 6.742, 25.952], [10.279, 8.503, 23.943], [10.279, 5.002, 23.943], [4.696, 8.515, 21.788], [3.546, 6.8, 21.89], [0.678, 1.096, 20.71], [5.716, 6.355, 18.907], [2.307, 4.992, 24.14], [2.787, 2.895, 17.894], [6.445, 6.744, 24.428], [5.855, 7.872, 20.203], [6.444, -0.257, 24.428], [8.01, 0.789, 17.194], [7.558, 4.993, 24.142], [10.326, 6.748, 25.899], [9.016, 5.525, 15.139], [3.78, 1.492, 25.53], [5.03, 1.499, 23.946], [5.075, 3.248, 25.901], [5.076, -0.255, 25.9], [5.029, 5.002, 23.945], [6.671, 2.769, 18.53], [7.627, 7.18, 18.028], [8.478, 6.463, 16.535], [4.247, 6.861, 17.693], [6.589, 9.701, 22.146], [0.11, -0.404, 16.425], [9.34, 1.972, 15.404], [3.281, 8.886, 20.256], [9.02, 6.943, 21.311], [2.178, 6.825, 17.375], [9.299, -0.262, 21.881], [2.315, 8.686, 17.754], [1.034, 1.016, 15.932], [7.908, 8.462, 21.522], [7.994, 1.576, 15.918], [5.47, -0.224, 18.394], [9.381, 4.35, 19.947], [1.27, -0.702, 22.253], [2.448, 7.451, 15.145], [6.561, 4.956, 17.32], [0.186, -0.226, 21.258], [7.039, 7.535, 15.226], [2.471, 9.976, 14.699], [4.713, 3.248, 17.046], [4.622, 8.597, 14.733], [3.084, 8.622, 14.432], [10.466, 6.777, 17.095], [8.779, 1.799, 19.718], [0.268, 9.16, 20.169], [6.19, 3.465, 17.283]]}, "run_times": ["melt and quench of 2 cells with the learned potential PET-MAD, 64 runs (174 atoms): 2,369 to 5,615 s each on 4 vCPUs (AMD EPYC, Intel Xeon).", "r²SCAN relaxation, 128 runs (174 atoms): 483 to 8,116 s each on 16 vCPUs (AMD EPYC, Intel Xeon).", "HSE06 single point, 4 runs (174 atoms): 619 to 844 s each on 16 vCPUs (AMD EPYC)."]}